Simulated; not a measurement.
{"formula": "Hf10AuSn7", "space_group": "P-31m", "property": "Mössbauer parameters", "of": {"nucleus": "119Sn"}, "method": {"name": "r²SCAN", "program": "dft", "known_error": "In our tests its isomer shifts missed 27 measured ones by 0.12 mm/s on average, and its splittings were typically a quarter off, and too large for tin(II)."}, "notes": ["The parameters are for atoms at rest. Velocities are for the γ ray of 23.87 keV. The splitting has the sign of eQVzz, for the excited level's tabulated quadrupole moment Q of −132 mb (Stone, IAEA, INDC(NDS)-0833, 2021). A site's number counts its element's sites in the structure's order.", "The isomer shift is against CaSnO₃ or SnO₂, from the density at the nucleus by a straight line that is fitted to the measured shifts of 27 sites. How well it ranks similar crystals hasn't been tested.", "Spin–orbit coupling is left out, which can move the gradients at and beside Hf, Au and Sn. In our tests it moved some heavy elements' by next to nothing, and Bi's in Bi₂Se₃ by over half."], "structure": {"cell": {"a": 8.688, "c": 5.868}, "sites": [["Hf", "2c", "1/3", "2/3", 0], ["Hf", "2d", "1/3", "2/3", 0.5], ["Hf", "6k", 0.2788, 0, 0.248], ["Au", "1a", 0, 0, 0], ["Sn", "1b", 0, 0, 0.5], ["Sn", "6k", 0.3852, 0, 0.7496]], "relaxed_in": "r²SCAN", "starting_structure": "a guess, made by putting other elements into another crystal's structure, and relaxing or resizing it with learned potentials"}, "values": {"sites": {"Sn1": {"isomer_shift_mm_per_s": 1.87, "quadrupole_splitting_mm_per_s": -1.41, "Vzz_1e21_V_per_m2": 17.0, "asymmetry": 0, "Vzz_axis": "along c (towards a neighbouring Au)"}, "Sn2": {"isomer_shift_mm_per_s": 1.62, "quadrupole_splitting_mm_per_s": -0.45, "Vzz_1e21_V_per_m2": 5.23, "asymmetry": 0.51, "Vzz_axis": "towards a neighbouring Hf"}}, "mean_isomer_shift_mm_per_s": 1.66}, "ground_state": {"method": "r²SCAN", "program": "dft", "energy_above_hull_meV_per_atom": 0, "magnetic_order": "none"}, "notes_on_the_results": {"notes": ["By Löwdin's projections, Sn1's valence shell holds 1.30 s and 3.03 p electrons, of which the p orbital along the axis of Vzz holds 0.99 electrons, and the two across it 1.02 each on average; Sn2's valence shell holds 1.28 s and 3.09 p electrons, of which the p orbital along the axis of Vzz holds 0.99 electrons, and the two across it 1.05 each on average. These counts move charge from anions to cations, so they compare only between sites with like neighbours, and to about 0.03 electron. In our tests an imbalance of under 0.2 electron followed the gradient poorly. In a few test crystals an s electron was worth about +3.6 mm/s of shift, and a p electron −0.4."]}, "run_times": {"this_property": ["r²SCAN single point with electric field gradients, 2 runs (18 atoms): 34 s (588 k-points) and 41 s (324 k-points) on 16 vCPUs (Intel Xeon).", "r²SCAN single point (18 atoms, 324 k-points): 60 s on 16 vCPUs (Intel Xeon).", "Together these used 36 vCPU-minutes."]}}